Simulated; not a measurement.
{"what": "The passage of one Ru atom through monolayer 1T-HfS₂ with one S vacancy in the upper face.", "series": ["Metals through monolayer 1T-HfS₂ with one S vacancy in the upper face (the metal changes)", "Ru through openings in monolayer 1T-HfS₂ (the opening changes)", "Ru through sheets with one chalcogen vacancy in the upper face (the sheet changes)"], "method": "Plane-wave PAW DFT in our DFT code, with a smooth cutoff about 450 eV, Gaussian smearing of 0.01 eV, a dipole correction and a search for lower electronic states at each minimum and top. Structures, and every value that names no other method, are from r²SCAN+rVV10 on Γ alone, at its own lattice constant. The values of HSE06+rVV10, rev-vdW-DF2, RPBE are single points at those structures, and not their own minima or saddles. HSE06's rVV10 has our DFT code's own fitted damping. RPBE has no dispersion. Each value under energies includes the change that r²SCAN+rVV10 gave on a Γ-centred 3×3 k-mesh. The periodic cell is neutral, with one guest, and the sheet free-standing, with no substrate, metal film or field. Energies are static, with no zero-point or thermal terms, and with collinear spin and no spin–orbit coupling.", "search": "The learned potential PET-MAD-S 1.6 proposed the structures: it dropped the atom on up to ten spots of each face (or of one, where they're alike) and put it at 16 random places in the sheet, all within 2.7 Å of the defect's middle, and relaxed 15 ways through, of which 1 had its minima relaxed in DFT. The minima and tops given here were then relaxed in r²SCAN+rVV10, with every atom free and the cell fixed, the tops by a climbing elastic band. The atom was also dropped into the widest channel in r²SCAN+rVV10 itself. The path is the lowest over all those hops, which may be joined through copies by symmetry. Hops that looked far lower than the highest weren't climbed. No path was tried on which the atom stays behind in place of one of the sheet's, so a lower route may exist.", "lab_check": "The barriers are unchecked, as we found no measured one for a metal's passage through a known opening. Against related measurements, mostly on supported sheets or bulk crystals, r²SCAN+rVV10 missed two of our marks. Taking a top under the free atom's energy plus 0.3 eV as passable, it gave 4 of 5 reported outcomes (3 of them inferred with DFT's help), but not the only one that was blocked, Au at bilayer silica. For K on graphene it gave a binding 46% (0.46 eV) stronger, and a height just over 7% lower, than those on graphite, against marks of 25% and 7%. It met our marks on 6 bond lengths in graphene's holes (1.2% off on average; 4 are EXAFS fits of N-doped carbon powders) and on adatoms' sites and magnetism (5 of 6 right, but not Co's site).", "known_errors": "The search can miss a lower path or minimum. A second one, with other random starts and twice the effort, moved 5 of 58 random cases' barriers by over 0.1 eV: one down by 0.4 eV (53%), and four up by 8 to 14%. Another learned potential led DFT to a barrier over 0.1 eV lower in 2 of 27 (by 4 to 5%), and to such a deeper minimum in 1 of 28 (by 7% of its binding). Cells about twice as large moved 10 barriers by 0.05 eV on average (1.5% of their mean, but 45% of the smallest), and their binding energies by up to 7%, though the cases that depend most on the k-mesh weren't among them. In 4 cases VASP, on the same structures, differed by up to 0.02 eV in the barrier (at most 8%) and up to 0.13 eV in the binding energy (29% of that one).", "definitions": "A minimum counts if the guest has pulled none of the sheet's atoms from its place and lies within 3.5 Å of the defect's axis, or else only where no other was found. A landing is the lowest such one that an atom dropped from that side relaxed into, which can lie within the sheet, or at which the proposed paths stopped at over 1.9 Å from the middle on that side, if the way from there has the same top. A barrier is the path's top over that landing, so it leaves out the energy to get away again afterwards. The binding energy is the free atom's and the empty sheet's, less that of the deepest minimum that counts, which needn't lie on the path. A height is over the sheet's middle plane, as that lies about the atom. The solid metal is hcp Ru.", "doubts": ["Some of these results are doubtful; see the notes after them."], "empty_sheet": {"cell": "Hf16S31", "unstrained_lattice_constant_A": 3.633, "faces_are_alike": false, "widest_straight_channel_radius_to_the_nuclei_A": 2.03, "cell_moment_muB": {"r²SCAN+rVV10": 0.0, "HSE06+rVV10": 0.0, "rev-vdW-DF2": 0.0, "RPBE": 0.0}, "highest_filled_and_lowest_empty_level_from_the_upper_vacuum_eV": {"r²SCAN+rVV10": [-5.13, -4.97], "HSE06+rVV10": [-5.17, -4.81]}, "about": "This is the lowest form that was found from starts near the plain cut. One whose atoms have hopped to other sites could be lower.", "largest_move_as_the_opening_relaxed_A": 0.41}, "free_atom_moment_muB": {"r²SCAN+rVV10": 4.0, "HSE06+rVV10": 4.0, "rev-vdW-DF2": 4.0, "RPBE": 4.0}, "outcome": "In r²SCAN+rVV10 the cell's moment is 2 μB at the upper landing and 0 at the top, so the barrier assumes that the spin changes freely on the way.", "energies": {"barrier_from_above_eV": {"r²SCAN+rVV10": 1.57, "HSE06+rVV10": 1.7, "rev-vdW-DF2": 1.25, "RPBE": 1.6}, "barrier_from_below_eV": {"r²SCAN+rVV10": 2.0, "HSE06+rVV10": 2.15, "rev-vdW-DF2": 1.93, "RPBE": 2.08}, "binding_energy_eV": {"r²SCAN+rVV10": 5.5, "HSE06+rVV10": 5.29, "rev-vdW-DF2": 5.85, "RPBE": 4.75}, "top_over_the_free_atom_eV": {"r²SCAN+rVV10": -3.5, "HSE06+rVV10": -3.14, "rev-vdW-DF2": -3.93, "RPBE": -2.67}, "deepest_minimum_over_the_solid_metal_eV": {"r²SCAN+rVV10": 1.17}, "top_over_the_solid_metal_eV": {"r²SCAN+rVV10": 3.17}, "deepest_minimum_over_an_adatom_on_the_perfect_sheet_eV": {"r²SCAN+rVV10": -0.97, "HSE06+rVV10": -1.02, "rev-vdW-DF2": -0.89, "RPBE": -0.78}, "top_over_an_adatom_on_the_perfect_sheet_eV": {"r²SCAN+rVV10": 1.03, "HSE06+rVV10": 1.12, "rev-vdW-DF2": 1.03, "RPBE": 1.3}}, "agreement": {"barrier_from_above": "The 4 functionals span 0.45 eV (29% of r²SCAN+rVV10's value), and agree on the sign.", "binding_energy": "The 4 functionals span 1.10 eV (20% of r²SCAN+rVV10's value), and agree on the sign.", "top_over_the_free_atom": "The 4 functionals span 1.26 eV (36% of r²SCAN+rVV10's value), and agree on the sign."}, "rates": {"about": "log₁₀ of the passages a second of an atom at the upper landing, by Arrhenius's law with an assumed, and not calculated, attempt frequency of 10¹³ per second. It leaves out getting away on the far side, and the atom's leaving by easier ways.", "at_100_C": {"r²SCAN+rVV10": -8.2, "HSE06+rVV10": -10.0, "rev-vdW-DF2": -3.9, "RPBE": -8.6, "spread_in_decades": 6.1}, "at_400_C": {"r²SCAN+rVV10": 1.2, "HSE06+rVV10": 0.3, "rev-vdW-DF2": 3.6, "RPBE": 1.0, "spread_in_decades": 3.4}}, "landing_from_above": {"height_A": 1.8, "nearest_neighbours_A": {"S": [2.54, 2.54], "Hf": [2.58, 2.58, 3.38]}, "guest_hirshfeld_moment_muB": 1.61, "guest_bader_charge_e": -0.43, "largest_move_of_a_sheet_atom_A": 0.48, "cell_moment_muB": {"r²SCAN+rVV10": 2.0, "HSE06+rVV10": 2.0, "rev-vdW-DF2": 2.0, "RPBE": 2.0}, "highest_filled_and_lowest_empty_level_from_the_upper_vacuum_eV": {"r²SCAN+rVV10": [-5.85, -4.91], "HSE06+rVV10": [-6.03, -4.75]}}, "landing_from_below": {"height_A": -1.48, "nearest_neighbours_A": {"S": [2.29, 2.29, 2.29], "Hf": [2.64, 2.64, 2.65]}, "guest_hirshfeld_moment_muB": 0.0, "guest_bader_charge_e": -0.39, "largest_move_of_a_sheet_atom_A": 0.34, "cell_moment_muB": {"r²SCAN+rVV10": 0.0, "HSE06+rVV10": 0.0, "rev-vdW-DF2": 0.0, "RPBE": 0.0}, "highest_filled_and_lowest_empty_level_from_the_upper_vacuum_eV": {"r²SCAN+rVV10": [-5.62, -5.1], "HSE06+rVV10": [-5.92, -4.95]}}, "top_of_the_path": {"height_A": 0.01, "nearest_neighbours_A": {"S": [2.42, 2.61, 2.61], "Hf": [2.46, 2.46, 2.53]}, "guest_hirshfeld_moment_muB": 0.02, "guest_bader_charge_e": -0.44, "largest_move_of_a_sheet_atom_A": 0.53, "cell_moment_muB": {"r²SCAN+rVV10": 0.0, "HSE06+rVV10": 0.0, "rev-vdW-DF2": 0.0, "RPBE": 0.0}, "highest_filled_and_lowest_empty_level_from_the_upper_vacuum_eV": {"r²SCAN+rVV10": [-5.73, -5.05], "HSE06+rVV10": [-5.89, -4.91]}, "energy_of_bending_the_sheet_alone_eV": 1.6}, "path": {"about": "From above to below, in r²SCAN+rVV10, without the finer mesh. Energies count from the landing from above, and the images' include the smearing's entropy.", "steps": [{"minimum_eV": 0.0, "height_A": 1.8, "nearest_neighbours_A": {"S": [2.54, 2.54], "Hf": [2.58, 2.58, 3.38]}}, {"hop": "climbed", "top_eV": 0.49, "images_height_A": [1.8, 1.7, 1.46, 1.06, 1.03], "images_eV": [0.0, 0.09, 0.49, 0.2, 0.05], "images_cell_moment_muB": [2.0, 2.0, 2.0, 0.0, 0.0]}, {"minimum_eV": 0.05, "height_A": 1.03, "nearest_neighbours_A": {"S": [2.45], "Hf": [2.5, 2.5, 2.71, 3.37]}}, {"hop": "climbed", "top_eV": 1.69, "images_height_A": [1.03, 1.47, 1.78, 1.05, 1.08, 0.01, -1.48], "images_eV": [0.05, 0.86, 0.53, 0.18, 0.17, 1.72, -0.32], "images_cell_moment_muB": [0, 0, 0, 0, 0, 0, 0], "its_dips_relaxed": [{"minimum_eV": 0.04, "height_A": 1.03, "nearest_neighbours_A": {"S": [2.45], "Hf": [2.5, 2.5, 2.7, 3.38]}}]}, {"minimum_eV": -0.32, "height_A": -1.48, "nearest_neighbours_A": {"S": [2.29, 2.29, 2.29], "Hf": [2.64, 2.64, 2.65]}}], "crosses_this_far_from_the_axis_A": 0.0}, "structures": {"about": "Cartesian positions in Å, from r²SCAN+rVV10, of the guest and of 24 of the sheet's atoms about its way.", "cell": [[14.533, 0.0, 0.0], [-7.267, 12.586, 0.0], [0.0, 0.0, 17.0]], "empty": ["Hf -2.09 1.21 -0.27", "S -1.76 -1.01 -1.39", "S -1.82 3.06 1.38", "S -3.79 2.19 -1.58", "Hf 0.00 -2.41 -0.27", "S 1.74 -3.10 1.38", "S 0.00 -4.37 -1.58", "Hf 2.09 1.21 -0.27", "S 3.56 0.04 1.38", "S 1.76 -1.01 -1.39", "Hf 0.00 4.20 0.01", "S 1.82 3.06 1.38", "S 0.00 2.03 -1.39", "S -1.83 5.25 -1.41", "Hf 3.64 -2.10 0.01", "S 3.63 -4.21 -1.41", "S 5.46 -1.04 -1.41", "S 3.79 2.19 -1.58", "S 1.83 5.25 -1.41", "S -3.56 0.04 1.38", "S -5.46 -1.04 -1.41", "Hf -3.64 -2.10 0.01", "S -1.74 -3.10 1.38", "S -3.63 -4.21 -1.41"], "landing_from_above": ["Ru 1.03 -0.60 1.57", "Hf -1.86 1.07 -0.05", "S -1.88 -0.99 -1.52", "S -1.75 3.07 1.48", "S -3.67 2.12 -1.33", "Hf 0.05 -2.03 -0.34", "S 1.75 -3.02 1.38", "S 0.03 -4.31 -1.51", "Hf 1.79 0.97 -0.34", "S 3.49 -0.01 1.38", "S 1.93 -1.12 -1.82", "Hf 0.02 4.19 0.01", "S 1.80 3.00 1.32", "S -0.08 2.12 -1.52", "S -1.86 5.23 -1.36", "Hf 3.58 -2.07 -0.11", "S 3.64 -4.24 -1.42", "S 5.49 -1.03 -1.42", "S 3.75 2.13 -1.51", "S 1.82 5.24 -1.42", "S -3.54 -0.02 1.48", "S -5.46 -1.01 -1.36", "Hf -3.62 -2.11 0.01", "S -1.70 -3.06 1.32", "S -3.63 -4.20 -1.42"], "landing_from_below": ["Ru 0.00 0.00 -1.63", "Hf -1.96 1.13 -0.27", "S -1.99 -1.15 -1.61", "S -1.80 3.03 1.38", "S -3.76 2.17 -1.53", "Hf 0.00 -2.27 -0.27", "S 1.73 -3.08 1.38", "S 0.00 -4.34 -1.53", "Hf 1.96 1.13 -0.27", "S 3.53 0.04 1.38", "S 1.99 -1.15 -1.61", "Hf 0.00 4.15 -0.04", "S 1.80 3.03 1.38", "S 0.00 2.29 -1.61", "S -1.85 5.30 -1.38", "Hf 3.60 -2.08 -0.04", "S 3.66 -4.25 -1.38", "S 5.51 -1.04 -1.38", "S 3.76 2.17 -1.53", "S 1.85 5.30 -1.38", "S -3.53 0.04 1.38", "S -5.51 -1.04 -1.38", "Hf -3.60 -2.08 -0.04", "S -1.73 -3.08 1.38", "S -3.66 -4.25 -1.38"], "top_of_the_path": ["Ru 0.01 0.01 0.00", "Hf -2.13 1.17 0.26", "S -1.79 -1.04 -1.22", "S -1.81 3.26 1.52", "S -3.69 2.12 -1.42", "Hf -0.06 -2.43 0.26", "S 1.92 -3.20 1.52", "S -0.01 -4.25 -1.42", "Hf 2.12 1.22 -0.69", "S 3.52 0.16 1.18", "S 1.80 -1.16 -1.50", "Hf 0.01 4.13 -0.07", "S 1.89 2.97 1.18", "S -0.11 2.14 -1.50", "S -1.84 5.26 -1.43", "Hf 3.58 -2.05 -0.07", "S 3.63 -4.22 -1.43", "S 5.49 -1.07 -1.47", "S 3.97 2.29 -1.81", "S 1.82 5.29 -1.47", "S -3.78 -0.01 1.64", "S -5.42 -1.05 -1.35", "Hf -3.60 -2.08 0.11", "S -1.90 -3.27 1.64", "S -3.62 -4.16 -1.35"]}, "notes_on_the_results": {"doubts": ["The finer k-mesh moved r²SCAN+rVV10's binding energy from 5.20 to 5.50 eV, so it probably depends on the cell's size too."]}, "run_times": ["relaxation with r²SCAN+rVV10 in our DFT code (3 atoms): 8 s on 8 vCPUs (AMD EPYC).", "starting structures, relaxed by the learned potential PET-MAD-S 1.6 (47 atoms): 39 s on 4 vCPUs (AMD EPYC).", "r²SCAN+rVV10 relaxations in our DFT code, with searches for lower electronic states, 24 runs (47 to 48 atoms): 51 to 327 s each on 16 vCPUs (AMD EPYC, Intel Xeon).", "a search for resting places and paths, by the learned potential PET-MAD-S 1.6 (48 atoms): 539 s on 8 vCPUs (Intel Xeon).", "r²SCAN+rVV10 climbing elastic band in our DFT code, with a search for lower electronic states at its top, 2 runs (48 atoms): 686 to 1,061 s each on 16 vCPUs (AMD EPYC).", "single points in our DFT code, with searches for lower electronic states, by r²SCAN+rVV10, rev-vdW-DF2, RPBE, 5 runs (1 to 48 atoms): 30 to 1,398 s each on 16 vCPUs (AMD EPYC).", "HSE06+rVV10 single point in our DFT code, started from r²SCAN+rVV10's, with searches for lower electronic states, 5 runs (1 to 48 atoms): 26 to 58 s each on one H200.", "single points in our DFT code, with searches for lower electronic states, by r²SCAN+rVV10 (47 atoms): 392 s on 16 vCPUs (AMD EPYC).", "r²SCAN+rVV10 relaxation of the solid metal in our DFT code (2 atoms): 10 s on 8 vCPUs (AMD EPYC)."]}